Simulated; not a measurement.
{"formula": "YFe2O4", "space_group": "P-1", "property": "magnetocrystalline anisotropy and orbital moments", "method": {"name": "r²SCAN with spin–orbit coupling, by second variation with a local stand-in for r²SCAN's exchange–correlation kernel in the spins' response", "program": "dft", "known_error": "On insulators with first-row d³ or high-spin d⁵ ions in our tests, it missed the measured anisotropy by up to 0.35 meV per magnetic atom."}, "notes": ["In the calculated order, spins are parallel out to 3.04 Å, and opposed in all of the Fe2–Fe2 pairs at 3.08 Å and in none of the Fe1–Fe2 pairs at 3.11 Å. An element's sites are numbered as they come in the structure. The real crystal's pattern can be another.", "Orbital moments are means over a site's atoms, within atomic spheres, in second variation, and positive where parallel to the atom's spin.", "None of the insulators with first-row d³ or high-spin d⁵ ions that we set against measurement had a measured anisotropy over 0.3 meV per magnetic atom. Where the calculated one was larger, PBE and r²SCAN have differed by as much as a factor of two or three.", "The finest k-mesh has 384 points, with 193 empty bands and a smearing of 0.05 eV.", "The anisotropy is for 0 K, and includes the dipolar energy. We haven't tested the orbital moments against measurements.", "The remaining notes are on the crystal's structure and ground state.", "In our tests on oxides, the gap in r²SCAN with a U missed measured ones by 0.5 eV on average, and was about as often too wide as too narrow.", "r²SCAN+U can choose the wrong magnetic order, or give one to a crystal that really has none."], "caution": "The crystal's structure or ground state is in some doubt; see the notes after the results.", "structure": {"cell": {"a": 3.469, "b": 6.06, "c": 8.696, "alpha": 104.58, "beta": 89.83, "gamma": 90.34}, "sites": [["Y", "1a", 0, 0, 0], ["Y", "1e", 0.5, 0.5, 0], ["Fe", "2i", 0.0061, 0.2118, 0.6383], ["Fe", "2i", 0.5011, 0.71, 0.6431], ["O", "2i", 0.0004, 0.7122, 0.1302], ["O", "2i", 0.0132, 0.881, 0.6086], ["O", "2i", 0.4997, 0.7869, 0.8797], ["O", "2i", 0.4963, 0.6407, 0.3787]], "relaxed_in": "r²SCAN+U (U = 2.5 eV on Fe)", "starting_structure": "a calculated one from the Materials Project"}, "values": {"anisotropy_constant_MJ_per_m3": 1.6, "anisotropy_energy_meV_per_magnetic_atom": 0.44, "easy_axis": "[−0.23 −0.41 1]", "hard_axis": "[1 0.30 0.14]", "direction_is_clear_of_the_known_error": true, "orbital_moments_μB": {"spins along [−0.23 −0.41 1]": {"Fe1": 0.031, "Fe2": 0.061}, "spins along [−0.92 1 0.32]": {"Fe1": 0.026, "Fe2": 0.033}}}, "ground_state": {"method": "r²SCAN+U", "program": "dft", "energy_above_hull_meV_per_atom": 39, "magnetic_order": "antiferromagnetic"}, "notes_on_the_results": {"notes": ["Spin–orbit coupling is added to the collinear state by second variation. In r²SCAN the spin moments within atomic spheres are Fe1 ±3.67, Fe2 ±3.43, O1 ±0.11, O2 ±0.18, O3 ±0.07 μB. This calculation leaves out the U, so its moments and gap differ from the ground state's. Without spin–orbit coupling, and on a rough k-mesh, the gap is about 0.3 eV.", "The easiest direction is [−0.23 −0.41 1]. Spins along [−0.92 1 0.32] cost 0.44 meV per magnetic atom more, and along [1 0.30 0.14], the hardest, 0.73. The barrier between the first two is K = 1.60 MJ/m³.", "In meV per magnetic atom, the energy along [−0.92 1 0.32] less that along [−0.23 −0.41 1] is made of +0.42 from spin–orbit coupling in second variation and +0.02 from the dipolar fields of every atom's moment, an anion's too (without a sample's shape). Half the change in each element's spin–orbit energy is Y +0.00, Fe +0.42, O +0.00. That splits what two elements cause together equally between them, and would add up to the first part if second order were exact.", "The remaining notes are on the crystal's structure and ground state.", "The crystal's structure is within 0.1 Å of space group P2/m.", "The lowest calculated mixture of competing phases rests on the fitted energy of Fe, with which that metal's compounds are usually off by 0.1 eV for each of its atoms, and seldom by over 0.3. Alloys and other metal-rich compounds of Fe are left out in r²SCAN+U, and one of them might lower the mixture."]}, "run_times": {"this_property": ["r²SCAN single point with force-theorem magnetic anisotropy, 3 runs (28 atoms, spin-polarised): from 80 s (36 k-points) to 6.0 min (48 k-points, 384-point k-mesh for the non-self-consistent bands) on 16 vCPUs (AMD EPYC), summing to 8.8 min.", "pymatgen, Ewald sums of magnetic dipoles: 1 s on 4 vCPUs (Intel Xeon).", "Together these used 2.4 vCPU-hours."]}}